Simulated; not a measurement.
{"material": "amorphous In₆₅Ga₃₅ oxide", "nominal_atomic_percent": {"Ga": 14.0, "In": 26.0, "O": 60.0}, "how_its_cells_were_made": "The learned potential PET-MAD-S 1.6 cooled 6 melts of about 100 atoms (starting temperature 3000 to 3500 K) at 71 to 200 K/ps, with its pressure corrected to DFT's, to 45% of their starting temperature, and then to 300 K in a few ps. VASP, in r²SCAN+rVV10 without spin, then relaxed each glass's atoms and volume at 0 K. Springs kept the hot anions from pairing. So fast a quench leaves more disorder than a real glass has, and the composition may really crystallise or unmix.", "cell": "Number 1 of 6. One cell's values scatter about the glass's.", "atoms_in_the_cell": {"Ga": 14, "In": 26, "O": 60}, "structure": {"method": "A learned potential's quench, last relaxed in r²SCAN+rVV10 by our DFT code.", "cubic_cell_side_angstrom": 10.84, "positions_angstrom": {"Ga": [[3.19, 8.1, 6.06], [6.63, 1.98, 1.09], [6.62, 1.5, 8.71], [8.97, 1.91, 6.2], [8.53, 3.69, 10.35], [9.37, 2.75, 2.39], [9.92, 4.96, 5.12], [0.87, 9.39, 2.95], [1.61, 3.01, 4.22], [2.7, 6.62, 0.41], [3.93, 3.48, 2.38], [6.07, 10.07, 10.52], [3.32, 9.58, 0.79], [10.7, 8.12, 5.71]], "In": [[1.39, 1.44, 1.49], [5.18, 4.6, 10.16], [10.44, 6.0, 1.17], [7.95, 10.12, 4.4], [6.52, 2.37, 4.37], [3.92, 2.69, 6.69], [10.71, 1.36, 9.11], [9.15, 10.34, 0.86], [3.44, 0.86, 9.32], [2.21, 6.45, 3.43], [0.91, 8.89, 9.2], [5.23, 10.38, 6.33], [7.22, 4.13, 7.29], [8.84, 9.9, 8.02], [1.67, 5.53, 6.78], [5.14, 8.12, 2.93], [2.02, 4.02, 9.98], [7.14, 5.07, 2.32], [1.32, 0.07, 6.3], [7.81, 7.28, 10.22], [4.31, 7.61, 8.86], [9.94, 6.18, 8.43], [4.23, 0.28, 3.3], [7.16, 7.78, 6.5], [5.05, 5.4, 5.07], [8.75, 7.46, 3.17]], "O": [[6.71, 6.86, 3.39], [9.63, 5.61, 3.45], [5.82, 1.13, 10.53], [2.1, 1.94, 5.69], [6.78, 5.86, 6.21], [10.33, 7.29, 10.17], [5.32, 4.44, 3.17], [5.07, 8.25, 6.96], [5.53, 1.84, 2.51], [9.0, 3.76, 6.16], [0.54, 7.56, 2.57], [1.56, 7.26, 5.31], [3.55, 4.84, 6.47], [3.01, 2.78, 8.62], [7.51, 9.11, 0.32], [9.62, 4.0, 0.97], [10.25, 6.33, 6.4], [10.08, 10.27, 9.78], [3.41, 5.81, 9.74], [7.36, 9.9, 6.41], [1.64, 0.03, 8.47], [7.37, 1.9, 7.05], [1.48, 5.33, 0.81], [2.21, 8.35, 10.76], [2.86, 1.95, 2.92], [0.38, 9.72, 4.72], [5.71, 3.56, 5.83], [8.33, 7.79, 8.25], [5.87, 6.61, 9.91], [8.37, 6.47, 1.22], [0.21, 2.42, 3.03], [5.81, 9.71, 4.18], [8.87, 9.43, 2.71], [4.87, 0.98, 7.82], [2.73, 9.65, 2.7], [5.06, 9.71, 1.5], [7.11, 10.54, 8.96], [8.4, 1.26, 4.55], [4.86, 1.21, 5.07], [8.38, 1.4, 1.45], [0.73, 4.88, 8.52], [0.27, 10.53, 1.64], [4.02, 7.19, 4.57], [8.87, 8.19, 5.14], [8.32, 5.09, 9.15], [10.19, 0.87, 7.08], [2.88, 0.47, 0.4], [0.81, 2.4, 10.58], [7.98, 3.49, 3.32], [3.67, 6.94, 1.91], [8.72, 2.15, 9.43], [3.8, 3.63, 0.56], [0.78, 4.33, 5.24], [6.01, 3.36, 8.78], [2.47, 7.62, 7.78], [4.43, 9.51, 9.8], [6.87, 3.8, 0.56], [10.72, 8.99, 7.35], [3.15, 9.92, 5.85], [2.65, 4.43, 3.43]]}}, "density": {"method": "The volume that VASP's r²SCAN+rVV10 gave after the learned potential's quench.", "known_error": "It was 4% from the measured density (root mean square) in 45 oxide glasses and dense films.", "g_per_cm3": 6.42}, "thermal_conductivity": {"method": "Calculated by the harmonic theory of Allen and Feldman, in r²SCAN+rVV10 without spin, by our plane-wave PAW DFT code. That relaxed the cell's atoms again at its volume, to 0.003 eV/Å, and found its force constants by perturbation theory, at 500 eV and Γ. They were interpolated to 4×4×4 wavevectors, with the long-ranged forces of the Born charges. A mode's diffusivity sums its couplings to the others by the heat flux, and we gave that sum's delta function a Gaussian's standard deviation of 0.99 meV, which is four spacings of the lower half of the modes. The modes have Bose–Einstein statistics, and the structure is frozen at every temperature. Anharmonicity, the long free paths of sound waves, any electrons' heat and a film's interfaces are left out.", "known_error": "It usually reads low, and it failed its check on films. For about 55 bulk oxide glasses at room temperature, it gave a median 0.8 of the measured value, and 0.65 to 1.1 for eight in ten. About a quarter of those were measured as diffusivities, which we multiplied by our own heat capacities. For 19 oxide and nitride films the median was 0.8 too, but that range was 0.5 to 1.6, and it predicted the changes between one laboratory's films no better than assuming none. In–Zn and In–Ga–Zn oxides read 0.45 to 0.75, and no oxide of Hf or Zr could be checked. Other temperatures are nearly unchecked, and the cold values can be much lower still, as Si₃N₄'s was at 100 K.", "at_300_k_w_per_m_k": 0.819, "along_x_y_and_z_at_300_k_w_per_m_k": [0.824, 0.849, 0.784], "by_temperature_w_per_m_k": {"100 K": 0.471, "150 K": 0.614, "200 K": 0.709, "250 K": 0.774, "300 K": 0.819, "400 K": 0.873, "500 K": 0.902, "600 K": 0.92}}, "dielectric_response": {"method": "Perturbation theory in r²SCAN+rVV10 by our DFT code, on a shifted 2×2×2 mesh, with the ions' part from the harmonic modes at Γ. One soft mode can dominate that part in a cell.", "known_error": "These weren't themselves checked against measurements. In 356 oxide cells both constants were a median 2% above those of a method in VASP, whose static constant erred by about 25% against measured oxides. That one was 1.6 to 1.8 times too high for five of nine films with much La or Zr, and only 0.4 to 0.6 of the four highest measured constants, those of Nb₂O₅, SrTa₂O₆, LaLuO₃ and a bismuth borate.", "electronic_dielectric_constant": 4.25, "static_dielectric_constant": 16.6, "mean_born_charges_e": {"Ga": 2.97, "In": 3.26, "O": -2.11}}, "notes_on_the_results": {"remarks": ["1 of the 6 melts showed Bragg peaks at first, and ended amorphous only when cooled again, faster."]}, "run_times": ["r²SCAN+rVV10 relaxation, perturbation theory with a field and Allen–Feldman sums in our DFT code (100 atoms): 692 s on 16 vCPUs (AMD EPYC)."]}